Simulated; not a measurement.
{"formula": "K2Zn(CN)4", "space_group": "Fd-3m", "property": "the elastic constants, and the bulk, shear and Young's moduli, in HSE06", "method": {"name": "small strains in HSE06, starting from the crystal as relaxed in HSE06", "program": "dft", "run_in": "HSE06", "as_run": ["The DFT code strained the relaxed crystal in HSE06. Its stresses are corrected for a coarse k-mesh by runs of r²SCAN."], "in_general": "The crystal is relaxed in HSE06, with D3 dispersion if its ground state is in HSE06+D3 or has layers, chains or molecules, and strained slightly along each independent direction, in its magnetic order. Each cell's atoms are relaxed on a coarse k-mesh, and r²SCAN's change of stress on a fine one corrects for that, except in magnetic, correlated or nearly gapless insulators. The moduli are Hill's means at 0 K. The DFT code relaxes the crystal and each strained cell's atoms, and gives the stresses. Our own scripts combine them and fit the constants."}, "notes": ["The DFT code strained the relaxed crystal in HSE06. Its stresses are corrected for a coarse k-mesh by runs of r²SCAN."], "values": {"bulk_modulus_in_HSE06_in_GPa": 17, "shear_modulus_in_HSE06_in_GPa": 5, "Young's_modulus_in_HSE06_in_GPa": 13}, "structure": {"origin_choice": 2, "cell": {"a": 12.637}, "sites": [["K", "16c", 0, 0, 0], ["Zn", "8b", 0.375, 0.375, 0.375], ["C", "32e", 0.2828, 0.2828, 0.2828], ["N", "32e", 0.23, 0.23, 0.23]], "relaxed_in": "HSE06", "starting_structure": "a calculated one from the Materials Project"}, "notes_on_the_results": {"notes": ["Elastic constants in GPa (atoms relaxed under strains of about 1%): C₁₁ = 25.5, C₁₂ = 13.0, C₄₄ = 4.1.", "A polycrystal, by Hill's mean: bulk modulus 17.2 GPa, shear modulus 4.8 GPa, Young's modulus 13.2 GPa, Poisson's ratio 0.37.", "Held at the hybrid's lattice and not its own, and with its atoms relaxed, r²SCAN gives a bulk modulus of 15.8 GPa and a shear modulus of 4.7 GPa."]}, "run_times": {"this_calculation": ["r²SCAN relaxation in a fixed cell for the elastic constants, 3 runs (22 atoms, 4×4×4 k-mesh): from 9 s (4 steps) to 21 s (5 steps) on 16 vCPUs, summing to 45 s.", "HSE06 relaxation in a fixed cell for the elastic constants, 2 runs (22 atoms, 2×2×2 k-mesh, 3 steps): 14 to 20 s each on 16 vCPUs (AMD EPYC).", "r²SCAN single point for the elastic constants, 4 runs (22 atoms): from 13 s (2×2×2 k-mesh) to 28 s (4×4×4 k-mesh) on 4 vCPUs (Intel Xeon), summing to 82 s.", "Together these used 27 vCPU-minutes."]}}